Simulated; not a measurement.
{"formula": "Sr3Ni2Ge4", "space_group": "C2/m", "property": "Bader charges", "method": {"name": "r²SCAN, with Bader's analysis of the density", "program": "our DFT code", "known_error": "In our tests on over 100 crystals, our DFT code's and VASP's mean charges of an element differed by 0.01 e in the median, and by about 0.3 e at most, in perchlorates, where our DFT code's match a calculation with all the electrons."}, "notes": ["A Bader charge is not an oxidation state: in a salt it's usually smaller, and in an alloy it also counts how the atoms share the space.", "Our own script averages the atoms' charges, and gives any maximum of the density on a bond between two like atoms of a non-metal or metalloid to those atoms.", "Electrons between the atoms, as in an electride, count as an atom's unless the density has a maximum there."], "values": {"mean_charges_e": {"Sr": 1.39, "Ni": -0.59, "Ge": -0.75}, "mean_basin_volumes_Å3": {"Sr": 19.7, "Ni": 20.8, "Ge": 27.0}}, "structure": {"cell": {"a": 11.949, "b": 4.031, "c": 8.701, "beta": 95.05}, "sites": [["Sr", "2a", 0, 0, 0], ["Sr", "4i", 0.3347, 0, 0.3378], ["Ni", "4i", 0.3904, 0, 0.7213], ["Ge", "4i", 0.058, 0, 0.3811], ["Ge", "4i", 0.2833, 0, 0.9307]], "relaxed_in": "r²SCAN", "starting_structure": "a calculated one from the Alexandria database"}, "ground_state": {"method": "r²SCAN", "program": "our DFT code", "energy_above_hull_meV_per_atom": 30, "magnetic_order": "none"}, "run_times": {"this_property": ["Our DFT code, r²SCAN single point with Bader charges (9 atoms, 432 k-points): 24 s on 16 vCPUs (Intel Xeon)."]}}